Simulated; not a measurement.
{"formula": "Ni12ZnSb3", "space_group": "P4/mmm", "property": "orbital make-up of the electronic states", "method": {"name": "r²SCAN, with Löwdin's projections of the states", "program": "our DFT code", "known_error": "In our tests on 61 crystals, our DFT code and VASP agreed within 0.05 eV on a centre and 1 point on a share nine times in ten, but another choice of orbitals often changes a share by 10 to 60% of itself, and typically moves a centre by 0.1 eV, or by 0.3 for an early metal's d and 0.7 for a metal's p."}, "notes": ["Our DFT code projects the states on free atoms' orbitals, made orthogonal by Löwdin's method, and our own script averages over energy, so counts and shares are approximate.", "A shell's centre is the mean energy of the middle 80% of its filled states, over all its element's atoms, and its marks are the means around their 10% and 90% points. Its count includes its share of the bonds, so a formally empty shell has one too.", "In our tests against measurement (in arXiv:1505.05245 and arXiv:2007.11150), r²SCAN put the d states of Zn and Cd 1.6 to 3.2 eV too high.", "Energies are from the Fermi level, and states are counted down to −12 eV, or −17 for Zn 3d, Sb 5s and Sb 5p. A shell may have gaps between its marks, so its centre is a mean and needn't be a level. Weight in a distant band can pull a mark far out, and the centre too.", "Densities of states are of both spins, and are converged to about 5%, except beside narrow peaks and in dips. Those at the Fermi level are averaged over about 0.1 eV, so beside a steep edge they take in its tail.", "The rest of the states lies in shells that aren't named, such as most elements' outer s, or in no orbital, as between the atoms. Most metals' empty p shells aren't projected on, so their neighbours' counts and shares take in part of that weight.", "These states are calculated without spin–orbit coupling, which would split Sb 5p.", "The remaining notes are on the crystal's structure and ground state.", "r²SCAN can give a metal moments that are too large, or that the real one lacks, and can choose the wrong order."], "caution": "The crystal's structure or ground state is in some doubt; see the notes after the results.", "values": {"filled_shells": {"Ni 3d": {"electrons_per_atom": 8.9, "centre_eV": -2.04, "lower_mark_eV": -3.8, "upper_mark_eV": -0.8}, "Zn 3d": {"electrons_per_atom": 10.0, "centre_eV": -7.35, "lower_mark_eV": -7.5, "upper_mark_eV": -6.6}, "Sb 5s": {"electrons_per_atom": 1.6, "centre_eV": -11.1, "lower_mark_eV": -12.8, "upper_mark_eV": -4.5}, "Sb 5p": {"electrons_per_atom": 3.5, "centre_eV": -5.55, "lower_mark_eV": -7.7, "upper_mark_eV": -2.7}}, "states_at_the_fermi_level_per_eV_per_atom": 0.63, "mean_states_per_eV_per_atom_in_ranges_from_the_fermi_level": {"−1.5 to 0 eV": 1.73, "−0.3 to 0 eV": 0.37, "0 to 0.3 eV": 0.81, "0 to 1.5 eV": 0.48}, "shares_at_the_fermi_level_percent": {"Ni 3d": 85, "Sb 5p": 10, "the rest": 5}, "states_at_the_fermi_level_per_eV_per_atom_of_its_element": {"Ni 3d": 0.72, "Zn 3d": 0.005, "Sb 5s": 0.014, "Sb 5p": 0.32}}, "structure": {"cell": {"a": 3.672, "c": 14.434}, "sites": [["Ni", "1a", 0, 0, 0], ["Ni", "1b", 0, 0, 0.5], ["Ni", "2g", 0, 0, 0.2479], ["Ni", "4i", 0, 0.5, 0.1165], ["Ni", "4i", 0, 0.5, 0.3724], ["Zn", "1c", 0.5, 0.5, 0], ["Sb", "1d", 0.5, 0.5, 0.5], ["Sb", "2h", 0.5, 0.5, 0.2408]], "relaxed_in": "r²SCAN", "starting_structure": "a calculated one from the Alexandria database"}, "ground_state": {"method": "r²SCAN", "program": "our DFT code", "energy_above_hull_meV_per_atom": 20, "magnetic_order": "ferromagnetic", "kind_of_order_is_decided_in_this_method": false}, "notes_on_the_results": {"notes": ["Within 1.5 eV of the Fermi level the density of states, per eV and atom and averaged over about 0.1 eV, is highest (3.69) at the lower end of that range. Within 1.5 eV of the Fermi level it is lowest (0.30) at +1.30 eV.", "The remaining notes are on the crystal's structure and ground state.", "The magnetic order is undecided, since the lowest states are too close to rank with confidence."]}, "run_times": {"this_property": ["Our DFT code, r²SCAN single point with density of states (16 atoms, 300 k-points, 1,620-point k-mesh for the density of states, spin-polarised): 2.5 min on 16 vCPUs (Intel Xeon)."]}}